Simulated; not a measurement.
{"formula": "Ba3V4O13", "space_group": "C2/c", "property": "relaxed structure and ground state", "method": {"name": "revPBE", "program": "dft", "in_general": "The crystal is relaxed with density functional theory in a plane-wave PAW code, using revPBE, a GGA functional, with spin. DFT starts from a learned potential's guess (PET-MAD or PET-OMat) where that lies near the starting structure, and from the starting structure too where the guess goes far. A few collinear magnetic orders are tried wherever a moment survives, and the relaxation keeps the starting symmetry unless such an order lowers it. All this is at 0 K, for perfectly ordered crystals, without zero-point energy, spin–orbit coupling, a Hubbard U or long-range dispersion forces."}, "structure": {"cell": {"a": 15.839, "b": 9.374, "c": 10.5, "beta": 108.48}, "sites": [["Ba", "4e", 0, 0.0919, 0.25], ["Ba", "8f", 0.2029, 0.1961, 0.6882], ["V", "8f", 0.0848, 0.1976, -0.0147], ["V", "8f", 0.1079, 0.4712, 0.3529], ["O", "4e", 0, 0.4042, 0.25], ["O", "8f", 0.0236, 0.1551, 0.5453], ["O", "8f", 0.0951, 0.3895, -0.0422], ["O", "8f", 0.1257, 0.1024, 0.879], ["O", "8f", 0.1402, 0.1591, 0.149], ["O", "8f", 0.1642, 0.332, 0.4394], ["O", "8f", 0.1667, 0.4711, 0.7566]], "relaxed_in": "revPBE", "starting_structure": "a measured one from the Crystallography Open Database", "before_relaxation": {"space_group": "C2/c", "cell": {"a": 16.1, "b": 8.947, "c": 10.173, "beta": 114.39}, "sites": [["Ba", "4e", 0, 0.1186, 0.25], ["Ba", "8f", 0.2056, 0.1639, 0.6982], ["V", "8f", 0.092, 0.1864, 0.0027], ["V", "8f", 0.1147, 0.4885, 0.3688], ["O", "4e", 0, 0.437, 0.25], ["O", "8f", 0.0202, 0.1669, 0.5463], ["O", "8f", 0.1273, 0.3801, 0.0062], ["O", "8f", 0.1277, 0.0811, 0.9004], ["O", "8f", 0.1455, 0.1336, 0.1771], ["O", "8f", 0.1645, 0.3283, 0.4408], ["O", "8f", 0.1674, 0.4442, 0.7731]]}}, "values": {"volume_Å3_per_atom": 18.48, "density_g_per_cm3": 3.7, "formation_energy_eV_per_atom": -2.652, "band_gap_eV": 2.92, "least_direct_gap_eV": 2.97, "magnetic_order": "none"}, "measured": ["The calculation began from the structure of COD 1529972 (Gatehouse et al., Journal of Solid State Chemistry 71, 390, 1987)."], "notes_on_the_results": {"notes": ["Relaxed Ba₃V₄O₁₃: space group C2/c, 40 atoms in the primitive cell, 18.48 Å³ per atom, 3.70 g/cm³", "Neighbours: Ba1 has 11 O at 2.72 to 3.54 Å. Ba2 has 8 O (7 at 2.78 to 2.88 and 1 at 3.46 Å) [3 more O at 4.14 to 4.16 Å]. V1 and V2 have 4 O at 1.67 to 1.84 Å [VO₄ tetrahedron, angles 106 to 113°]. O1 has 2 V at 1.82 Å (140° apart) and 1 Ba at 2.93 Å. O2 has 1 V at 1.69 Å and 3 Ba (1 at 2.79, 1 at 3.06 and 1 at 3.26 Å). O3 has 2 V at 1.76 and 1.84 Å (149° apart). O4 and O7 have 1 V at 1.67 to 1.71 Å and 2 Ba at 2.72 to 2.88 Å. O5 and O6 have 1 V at 1.68 to 1.70 Å and 3 Ba (2 at 2.79 to 2.87 and 1 at 3.46 to 3.54 Å). The shortest V–V distance is 3.42 Å and Ba–V 3.53 Å.", "DFT ends in this structure both from the starting structure and from a learned potential's guess.", "Formation energy: −2.652 eV per atom, from bcc Ba (space group Im-3m), bcc V (space group Im-3m) and O₂ molecules.", "Magnetism: no moments survive from a start with parallel spins.", "Band gap (revPBE): 2.92 eV, indirect, from the zone-boundary point k = (0, 0, 0.5) to the zone-boundary point k = (1, 0, 0). The least direct gap is 2.97 eV, at a point near k = (0.78, 0.06, −0.39). Here k is in the reciprocal axes of the conventional cell."]}, "run_times": {"this_calculation": ["The learned potential PET-OMat, first guess at the structure, which DFT may not use (40 atoms): 14 s on 4 vCPUs (AMD EPYC).", "revPBE single point, 3 runs (40 atoms): from 9 s (16 k-points, spin-polarised) to 17 s (18 k-points, spin-polarised) on 16 vCPUs, summing to 35 s.", "revPBE relaxation, 3 runs (40 atoms): from 9 s (15 k-points, 2 steps) to 21 s (18 k-points, 9 steps) on 16 vCPUs, summing to 42 s.", "revPBE single point with band energies, 2 runs (40 atoms, 18 k-points): 37 s (bands at 45 k-points) and 43 s (bands at 37 k-points) on 16 vCPUs (AMD EPYC).", "Together these used 43 vCPU-minutes."]}}